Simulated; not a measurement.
{"material": "amorphous SiO₂/largely crystalline HfO₂ with an oxide layer of 75% Mo and 25% Ge", "family": "dipole layers between amorphous silica and largely crystalline hafnia", "design": {"dopant": "Ge", "codopant": "Mo", "share": 75}, "added_cations_1e14_per_cm2": {"Ge": 1.81, "Mo": 5.44}, "method": "Learned potentials made this structure. NEP89 quenched the two films, and PET-MAD relaxed them, and then, with every mass set to 25 u, melted the middle of the stack at 5000 K, held it at 3200 K for 4.5 ps, cooled it to 1400 K in 9 ps and then to 100 K, and relaxed it. r²SCAN at 500 eV (PAW, Γ point, dipole correction) then relaxed it for up to 12 steps, towards 0.12 eV/Å. Atoms tagged 0 stayed where the potentials put them, and those tagged 2 moved as one body. The undoped stacks' and crystalline oxides' values were calculated beforehand in the DFT code, with the same PAW files. A threshold shift is the vacuum step of a blank, which is the same stack with a layer of HfO₂, less this stack's.", "check_against_measurements": "This method missed its check: for six elements, differences between mean shifts were 0.32 V off, where 0.25 was allowed and predicting no change gives 0.44. That supports a large change's direction, and not its size. The other quantities are unchecked. No measured shift was compared for Ge. No measured shift was compared for Mo.", "limits": "There is no silicon channel, gate metal or fixed charge, and the layer was put at the interface by hand. The potentials have no explicit long-range electrostatics. PET-MAD's energies favour large dipoles more than r²SCAN's do, so it probably exaggerates differences between layers. The slab's free faces can set its gap. The melt's height is fixed by an assumed volume for each oxide, which the added thickness mostly repeats.", "note": "This is one small glass. Its step scatters from glass to glass by 0.6 to 1.2 V, depending on the layer, so only the mean of many is a prediction. A state's shares are as the DFT code divides it among the atoms, and another division would give other shares.", "zero_of_the_shifts": "The blank only adds HfO₂ to HfO₂, which should shift nothing, yet its vacuum step lies 0.26 ± 0.05 V from that of the stack with no layer, for an unknown cause. So the zero of these shifts is unsure by about that much, and those from the blank were mostly more negative than the measured ones. This layer's mean shift is negative from the blank and positive from the stack with no layer, so the calculation doesn't show which way it moves a threshold.", "threshold_shift_of_all_cells_V": {"mean": -0.179, "standard_error": 0.084, "cells": 123, "mean_from_the_stack_with_no_layer": 0.086}, "r2SCAN": {"vacuum_step_hafnia_less_silica_eV": -0.135, "slab_gap_eV": 1.189, "highest_filled_state_shares": {"O": 0.95, "Si": 0.0, "Hf": 0.04, "Mo": 0.0, "Ge": 0.0}, "lowest_empty_state_shares": {"O": 0.38, "Si": 0.01, "Hf": 0.0, "Mo": 0.59, "Ge": 0.01}, "threshold_shift_V": -1.719, "largest_force_left_eV_per_angstrom": 0.112, "dopants": {"Ge": {"effective_coordination_number": 3.94, "oxygen_bond_angstrom": 1.76, "share_of_its_oxygens_on_Si": 0.38, "share_of_its_oxygens_on_Hf": 0.5}, "Mo": {"effective_coordination_number": 4.01, "oxygen_bond_angstrom": 1.792, "share_of_its_oxygens_on_Si": 0.12, "share_of_its_oxygens_on_Hf": 0.6}}, "Si_O_Si_bridges": 44, "oxygens_on_one_Si": 8, "O_O_bonds": 0}, "structure_from_the_learned_potentials": {"cell_angstrom": [10.5, 10.5, 30.0], "elements": "O O O O O O O O O O Si O O Si O Si O Si Si Si O O Si O Si Si O O O O O O O O O Si Si Si Si O O O O Si Si Si Si O O O O O O Si O Si Si Si O Si Si O O O Si O O O O O O O Hf O O Hf O O O Hf Hf O Hf O Hf Hf Hf Hf O Hf O O Hf O O O Hf Hf Hf O O O O O O O O O O O O Hf Hf O Hf Hf O O O Hf O O Hf O O O O O Hf O O O O O O Hf O O Hf O O O O Hf O O O Mo O O O O O Mo Ge Mo O O Mo Ge O O Mo O O O O O Mo O O O O O", "tags": "000000101001100110010111001110000001011111110011010100101011101010111111111211222211112211212122112222211112221211221211111121212122122122112222111111111111111111111111111111", "positions_angstrom": [[5.554, 1.892, 6.02], [6.562, 4.452, 5.512], [10.26, 9.547, 7.457], [0.335, 1.472, 8.576], [4.855, 10.169, 7.384], [3.696, 0.195, 5.044], [6.763, 3.077, 11.722], [0.95, 10.071, 5.13], [10.283, 6.507, 12.636], [6.982, 8.707, 7.485], [5.445, 3.518, 6.314], [2.284, 5.993, 12.667], [1.423, 8.286, 11.838], [2.313, 3.588, 5.948], [0.058, 5.784, 7.723], [3.381, 7.604, 9.319], [1.418, 3.096, 13.468], [0.138, 5.9, 6.108], [1.889, 1.726, 8.18], [1.198, 7.16, 13.0], [4.656, 7.613, 8.289], [2.009, 7.277, 8.536], [8.196, 4.162, 15.041], [7.903, 3.624, 9.428], [2.177, 0.62, 5.504], [10.296, 10.442, 8.786], [7.875, 6.553, 11.718], [2.591, 0.726, 18.928], [9.223, 4.258, 11.571], [8.821, 9.131, 5.427], [3.919, 3.954, 5.856], [5.776, 3.847, 7.904], [0.394, 7.495, 5.758], [2.238, 0.575, 7.112], [6.264, 9.827, 5.244], [5.822, 9.522, 11.195], [7.304, 8.705, 5.872], [3.194, 0.149, 10.539], [0.705, 6.441, 9.053], [8.471, 5.201, 13.859], [8.806, 10.401, 9.441], [6.284, 5.686, 9.892], [3.272, 9.126, 9.917], [2.523, 5.376, 11.165], [7.601, 5.665, 5.954], [6.919, 4.729, 8.708], [8.564, 0.106, 11.053], [6.765, 3.433, 14.56], [7.612, 5.646, 7.576], [8.884, 1.693, 11.223], [9.173, 5.46, 5.507], [4.559, 0.033, 11.471], [2.057, 3.175, 7.495], [10.387, 9.056, 5.914], [0.829, 9.83, 9.872], [5.102, 0.3, 5.9], [6.301, 6.397, 11.374], [5.566, 8.991, 8.25], [1.23, 5.357, 10.162], [0.206, 8.705, 10.871], [8.206, 3.149, 10.963], [7.103, 7.134, 5.417], [3.574, 6.391, 10.413], [1.957, 2.213, 5.081], [8.986, 5.621, 12.42], [1.336, 4.87, 5.598], [6.031, 9.603, 9.618], [5.686, 7.922, 11.53], [6.498, 1.702, 19.263], [10.234, 7.471, 9.892], [2.943, 1.294, 9.388], [4.4, 2.957, 13.394], [8.002, 3.198, 19.752], [0.008, 9.286, 20.161], [1.594, 2.021, 16.695], [1.341, 7.214, 23.424], [4.707, 9.609, 15.329], [2.962, 5.656, 16.494], [8.34, 5.849, 24.9], [10.091, 4.55, 24.529], [4.843, 1.965, 23.427], [4.843, 5.846, 24.896], [6.457, 0.419, 20.812], [4.974, 9.634, 20.34], [1.343, 9.509, 18.654], [8.843, 8.164, 19.46], [6.589, 9.798, 24.526], [6.593, 4.553, 24.527], [8.156, 1.72, 21.332], [1.387, 2.527, 19.102], [6.589, 8.326, 23.134], [1.377, 1.427, 21.094], [1.34, 1.964, 23.428], [7.79, 1.003, 15.947], [1.339, 8.654, 24.949], [8.338, 0.596, 24.903], [6.472, 1.752, 17.234], [9.876, 0.679, 20.681], [10.088, 9.8, 24.527], [3.092, 3.075, 23.142], [10.091, 3.076, 23.141], [8.338, 8.655, 24.946], [4.844, 3.406, 24.953], [0.991, 4.288, 20.627], [2.094, 7.26, 18.613], [5.09, 7.034, 21.271], [4.809, 1.569, 21.342], [4.837, 0.596, 24.899], [10.091, 8.325, 23.137], [3.09, 8.327, 23.137], [2.165, 9.788, 16.67], [8.34, 7.214, 23.422], [9.54, 1.587, 16.501], [2.558, 9.051, 20.314], [4.84, 7.214, 23.422], [3.092, 4.55, 24.529], [8.319, 2.601, 17.791], [1.341, 5.845, 24.897], [6.32, 7.389, 16.223], [4.04, 7.808, 19.774], [5.955, 4.021, 20.565], [1.057, 4.271, 17.995], [6.523, 5.777, 17.55], [8.864, 8.091, 15.081], [8.341, 3.407, 24.953], [7.633, 5.057, 18.995], [10.088, 5.797, 22.941], [7.811, 5.03, 16.317], [8.341, 1.963, 23.429], [8.133, 9.95, 20.153], [1.34, 3.403, 24.956], [3.083, 0.548, 22.942], [2.264, 0.947, 11.717], [3.091, 5.799, 22.942], [10.086, 0.547, 22.944], [3.258, 0.413, 20.82], [4.84, 8.654, 24.95], [6.588, 0.548, 22.942], [6.801, 5.96, 20.732], [10.311, 10.322, 15.523], [1.338, 0.595, 24.901], [6.592, 5.798, 22.939], [6.593, 3.076, 23.14], [3.089, 9.801, 24.527], [10.005, 6.363, 19.319], [2.805, 1.085, 14.36], [2.934, 3.796, 11.384], [5.502, 8.915, 16.675], [9.918, 2.555, 19.833], [9.569, 9.495, 11.719], [5.641, 3.77, 17.676], [3.27, 3.268, 19.413], [8.658, 4.669, 21.146], [2.746, 2.439, 12.717], [4.772, 4.038, 19.243], [2.825, 0.883, 16.115], [1.067, 6.885, 21.365], [9.421, 3.141, 15.277], [10.398, 5.593, 20.911], [5.92, 3.79, 13.064], [6.436, 10.144, 17.557], [7.148, 10.252, 11.754], [10.333, 8.537, 15.711], [5.586, 5.437, 12.514], [4.412, 1.436, 16.714], [0.344, 6.588, 16.385], [0.112, 0.757, 18.419], [4.799, 5.84, 18.959], [1.582, 5.908, 17.444], [8.383, 7.242, 21.246], [4.269, 8.432, 17.864], [1.138, 7.956, 14.402], [10.081, 8.658, 17.63], [7.001, 7.412, 18.949]]}, "structure_after_r2SCAN": {"cell_angstrom": [10.5, 10.5, 30.0], "elements": "O O O O O O O O O O Si O O Si O Si O Si Si Si O O Si O Si Si O O O O O O O O O Si Si Si Si O O O O Si Si Si Si O O O O O O Si O Si Si Si O Si Si O O O Si O O O O O O O Hf O O Hf O O O Hf Hf O Hf O Hf Hf Hf Hf O Hf O O Hf O O O Hf Hf Hf O O O O O O O O O O O O Hf Hf O Hf Hf O O O Hf O O Hf O O O O O Hf O O O O O O Hf O O Hf O O O O Hf O O O Mo O O O O O Mo Ge Mo O O Mo Ge O O Mo O O O O O Mo O O O O O", "tags": "000000101001100110010111001110000001011111110011010100101011101010111111111211222211112211212122112222211112221211221211111121212122122122112222111111111111111111111111111111", "positions_angstrom": [[5.554, 1.892, 6.02], [6.562, 4.452, 5.512], [10.26, 9.547, 7.457], [0.335, 1.472, 8.576], [4.855, 10.169, 7.384], [3.696, 0.195, 5.044], [6.733, 3.101, 11.71], [0.95, 10.071, 5.13], [10.246, 6.529, 12.577], [6.982, 8.707, 7.485], [5.445, 3.518, 6.314], [2.245, 5.967, 12.656], [1.42, 8.276, 11.837], [2.313, 3.588, 5.948], [0.058, 5.784, 7.723], [3.378, 7.601, 9.321], [1.374, 3.117, 13.435], [0.138, 5.9, 6.108], [1.889, 1.726, 8.18], [1.168, 7.139, 12.987], [4.656, 7.613, 8.289], [2.01, 7.276, 8.529], [8.174, 4.12, 15.043], [7.897, 3.624, 9.422], [2.177, 0.62, 5.504], [10.296, 10.442, 8.786], [7.827, 6.547, 11.753], [2.458, 0.511, 18.905], [9.19, 4.27, 11.567], [8.821, 9.131, 5.427], [3.919, 3.954, 5.856], [5.776, 3.847, 7.904], [0.394, 7.495, 5.758], [2.238, 0.575, 7.112], [6.264, 9.827, 5.244], [5.811, 9.521, 11.191], [7.304, 8.705, 5.872], [3.19, 0.154, 10.526], [0.704, 6.449, 9.05], [8.497, 5.178, 13.884], [8.809, 10.407, 9.444], [6.279, 5.688, 9.884], [3.266, 9.126, 9.914], [2.506, 5.356, 11.156], [7.601, 5.665, 5.954], [6.919, 4.729, 8.708], [8.558, 0.109, 11.056], [6.713, 3.468, 14.545], [7.612, 5.646, 7.576], [8.851, 1.699, 11.226], [9.173, 5.46, 5.507], [4.552, 0.04, 11.462], [2.057, 3.175, 7.495], [10.387, 9.056, 5.914], [0.832, 9.827, 9.864], [5.102, 0.3, 5.9], [6.265, 6.396, 11.371], [5.566, 8.991, 8.25], [1.215, 5.354, 10.148], [0.209, 8.706, 10.87], [8.18, 3.158, 10.966], [7.103, 7.134, 5.417], [3.557, 6.387, 10.416], [1.957, 2.213, 5.081], [8.954, 5.621, 12.435], [1.336, 4.87, 5.598], [6.029, 9.607, 9.615], [5.653, 7.923, 11.512], [6.388, 1.438, 19.204], [10.234, 7.486, 9.875], [2.958, 1.296, 9.369], [4.365, 2.957, 13.375], [7.875, 2.96, 19.724], [-0.106, 9.062, 20.087], [1.457, 1.85, 16.636], [1.211, 6.941, 23.386], [4.436, 9.427, 15.271], [2.811, 5.343, 16.458], [8.21, 5.575, 24.862], [9.961, 4.276, 24.491], [4.713, 1.692, 23.389], [4.713, 5.572, 24.858], [6.321, 0.171, 20.777], [4.851, 9.365, 20.317], [1.236, 9.313, 18.59], [8.726, 7.925, 19.447], [6.459, 9.524, 24.488], [6.464, 4.279, 24.489], [8.013, 1.468, 21.291], [1.25, 2.328, 19.092], [6.459, 8.052, 23.096], [1.249, 1.188, 21.067], [1.21, 1.69, 23.39], [7.657, 0.911, 15.85], [1.21, 8.381, 24.911], [8.209, 0.322, 24.866], [6.343, 1.56, 17.191], [9.746, 0.434, 20.644], [9.959, 9.526, 24.489], [2.962, 2.801, 23.105], [9.961, 2.802, 23.103], [8.208, 8.381, 24.908], [4.714, 3.132, 24.915], [0.866, 4.033, 20.596], [1.954, 7.014, 18.533], [4.952, 6.779, 21.22], [4.676, 1.312, 21.287], [4.707, 0.322, 24.861], [9.961, 8.051, 23.099], [2.961, 8.053, 23.099], [2.004, 9.644, 16.578], [8.21, 6.94, 23.384], [9.402, 1.456, 16.452], [2.415, 8.81, 20.266], [4.71, 6.94, 23.384], [2.962, 4.276, 24.491], [8.189, 2.414, 17.757], [1.212, 5.571, 24.859], [6.022, 7.16, 16.155], [3.895, 7.574, 19.739], [5.781, 3.786, 20.529], [0.849, 4.044, 17.959], [6.426, 5.6, 17.516], [8.753, 7.904, 15.035], [8.212, 3.133, 24.916], [7.457, 4.822, 18.998], [9.958, 5.523, 22.903], [7.83, 4.966, 16.344], [8.211, 1.689, 23.391], [8.008, 9.705, 20.121], [1.21, 3.13, 24.918], [2.953, 0.274, 22.904], [2.241, 0.954, 11.677], [2.961, 5.525, 22.905], [9.956, 0.274, 22.906], [3.12, 0.153, 20.799], [4.71, 8.38, 24.912], [6.458, 0.274, 22.905], [6.653, 5.704, 20.728], [10.135, 10.166, 15.493], [1.208, 0.321, 24.863], [6.462, 5.524, 22.901], [6.464, 2.803, 23.102], [2.959, 9.527, 24.489], [9.866, 6.108, 19.281], [2.733, 1.058, 14.291], [2.922, 3.783, 11.373], [5.267, 8.719, 16.593], [9.781, 2.314, 19.804], [9.579, 9.51, 11.714], [5.539, 3.564, 17.614], [3.139, 3.074, 19.307], [8.537, 4.41, 21.12], [2.705, 2.42, 12.727], [4.643, 3.844, 19.168], [2.692, 0.735, 16.05], [0.937, 6.62, 21.323], [9.342, 3.03, 15.248], [10.262, 5.337, 20.873], [5.878, 3.801, 13.053], [6.301, 9.926, 17.382], [7.145, 10.234, 11.749], [10.208, 8.385, 15.684], [5.528, 5.435, 12.49], [4.257, 1.263, 16.696], [0.244, 6.382, 16.281], [-0.016, 0.54, 18.372], [4.672, 5.645, 18.878], [1.424, 5.664, 17.38], [8.248, 6.99, 21.203], [4.072, 8.332, 17.858], [1.08, 7.892, 14.405], [9.975, 8.438, 17.567], [6.914, 7.2, 18.849]]}, "run_times": ["melt and quench of 2 cells with the learned potential PET-MAD, 64 runs (174 atoms): 3,781 to 7,024 s each on 4 vCPUs (AMD EPYC, Intel Xeon).", "r²SCAN relaxation, 128 runs (174 atoms): 132 to 1,080 s each on 16 vCPUs (AMD EPYC, Intel Xeon).", "HSE06 single point, 3 runs (174 atoms): 662 to 1,084 s each on 16 vCPUs (AMD EPYC, Intel Xeon)."]}